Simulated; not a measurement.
{"formula": "ScAg2Zn2", "space_group": "Cm", "property": "electric field gradients and quadrupole couplings", "method": {"name": "r²SCAN", "program": "dft", "known_error": "In our tests on 74 crystals, 83 quadrupole couplings of various elements lay typically 10% from the measured ones, and within 25% four times in five, though small ones can be far off."}, "notes": ["The gradients are for atoms at rest. Vzz is the tensor's principal value of largest size. A coupling is the size of eQVzz/h, for the isotope's tabulated quadrupole moment Q (Stone, IAEA, INDC(NDS)-0833, 2021). A site's number counts its element's sites in the structure's order."], "caution": "Some of these results are doubtful; see the notes after them.", "values": {"sites": {"Sc": {"Vzz_1e21_V_per_m2": 1.11, "asymmetry": 0.05, "Vzz_axis": "along its bonds to Ag and Zn", "isotope": "45Sc", "quadrupole_coupling_size_MHz": 5.89, "highest_NQR_line_MHz": 1.26}, "Ag1": {"Vzz_1e21_V_per_m2": 3.47, "asymmetry": 0.01}, "Ag2": {"Vzz_1e21_V_per_m2": 0.15, "asymmetry": 0.48}, "Zn1": {"Vzz_1e21_V_per_m2": -1.56, "asymmetry": 0.01, "isotope": "67Zn", "quadrupole_coupling_size_MHz": 4.61, "highest_NQR_line_MHz": 1.38}, "Zn2": {"Vzz_1e21_V_per_m2": 1.33, "asymmetry": 0.04, "isotope": "67Zn", "quadrupole_coupling_size_MHz": 3.93, "highest_NQR_line_MHz": 1.18}}}, "structure": {"cell": {"a": 7.933, "b": 4.588, "c": 5.285, "beta": 119.79}, "sites": [["Sc", "2a", 0, 0, 0], ["Ag", "2a", 0.212, 0, 0.6358], ["Ag", "2a", 0.4197, 0, 0.2604], ["Zn", "2a", 0.6027, 0, 0.8073], ["Zn", "2a", 0.789, 0, 0.3678]], "relaxed_in": "r²SCAN", "starting_structure": "a calculated one from the Alexandria database"}, "ground_state": {"method": "r²SCAN", "program": "dft", "energy_above_hull_meV_per_atom": 67, "magnetic_order": "none"}, "notes_on_the_results": {"notes": ["At Ag1, Ag2, Zn1 and Zn2, a coarser mesh of k-points may change the gradient by up to a quarter, or by 0.04 × 10²¹ V/m² where it is small.", "The remaining notes are on the crystal's structure and ground state.", "The crystal's structure is within 0.1 Å of space group R3m."]}, "run_times": {"this_property": ["r²SCAN single point with electric field gradients, 2 runs (5 atoms): 25 s (2,304 k-points) and 51 s (4,860 k-points) on 16 vCPUs (AMD EPYC)."]}}